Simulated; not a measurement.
{"formula": "LaPuN2", "space_group": "R-3m", "property": "band gap", "method": {"name": "HSE06, without phonons or spin–orbit coupling", "program": "dft", "known_error": "In our tests HSE06 left no gap in two magnets that are measured to have one of about 1 eV or more."}, "notes": ["The calculation keeps the crystal's symmetry, so it could miss a gap that needs orbitals or charges to order, or atoms to pair.", "The remaining notes are on the crystal's structure and ground state.", "A partly filled 5f shell has several states in r²SCAN, and a calculation can end in one that is up to 0.1 eV per atom above the lowest, with another gap and another ranking of the magnetic orders. In our tests, r²SCAN's volumes for metals with moments on plutonium ran from 6% too small to 10% too large.", "The ground state's moments on plutonium are the spins alone, without the orbital moments that spin–orbit coupling brings. The real moments on plutonium, and their order, may be quite different, and in many such metals they vanish.", "DFT can miss strong correlation in the 5f bands of plutonium, so the real states at the Fermi level may be quite different.", "r²SCAN can give a metal moments that are too large, or that the real one lacks, and can choose the wrong order."], "caution": "The crystal's structure or ground state is in some doubt; see the notes after the results.", "values": {"band_gap_eV": 0.0}, "structure": {"cell": {"a": 3.595, "c": 17.795}, "sites": [["La", "3a", 0, 0, 0], ["Pu", "3b", 0, 0, 0.5], ["N", "6c", 0, 0, 0.2409]], "relaxed_in": "r²SCAN", "starting_structure": "a calculated one, made by putting other elements into a structure from the Materials Project or the Crystallography Open Database and relaxing it with the learned potential PET-OMat"}, "ground_state": {"method": "r²SCAN", "program": "dft", "energy_above_hull_meV_per_atom": 0, "band_gap_eV": 0.0, "band_gap_with_spin_orbit_eV": 0.0, "magnetic_order": "antiferromagnetic", "kind_of_order_is_decided_in_this_method": false}, "notes_on_the_results": {"notes": ["The remaining notes are on the crystal's structure and ground state.", "The magnetic order is undecided, since the states that were compared may fill their orbitals differently.", "A distortion to a lower symmetry shifts atoms by up to 0.02 Å, which is averaged out in the structure that is given."]}, "run_times": {"this_property": ["HSE06 single point with band energies, 4 runs (8 atoms, 128 k-points, bands at 8 k-points, spin-polarised): 10 to 15 min each on 16 vCPUs, summing to 48 min.", "PBEsol+U single point, 3 runs (8 atoms, 16 k-points, spin-polarised): 11 to 16 s each on 4 vCPUs (Intel Xeon), summing to 38 s.", "PBEsol+U search for the lowest filling of the orbitals (8 atoms, 16 k-points, spin-polarised, light settings): 40 s on 4 vCPUs (Intel Xeon).", "Together these used 13 vCPU-hours."]}}